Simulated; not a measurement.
{"fragment": "Ta(CH3NCH2)(N(CH3)2)4", "formula": "TaC10H29N5", "face": "TaSi₂(10-12)", "about": "Part of a network of reactions for the thermal atomic layer deposition of TaSi2 on itself. The slab was cut from the crystal at rev-vdW-DF2's lattice (a = 4.800, c = 6.586 Å), and is 7.6 Å thick, with its lowest 52% of atoms held and Si outermost. In rev-vdW-DF2 it had the lowest surface energy of 24 endings of 6 low-index faces that aren't polar, each in its smallest cell, at chemical potentials midway between those of the film's equilibria with its two neighbouring solids. In rev-vdW-DF2's tests of this slab with Cl, CO and an adatom, a finer k-mesh than the energies' moved an energy of adsorption by up to 0.009 eV (0.6%), a wider cell (where the site was the same) by 0.01 eV (0.7%), and more held layers by 0.06 eV (3.8%), where the percentages are of those energies' mean size.", "method": "Plane-wave PAW DFT. rev-vdW-DF2 made the structures and vibrations, from starts that learned potentials proposed, and r²SCAN+rVV10, optB88-vdW and RPBE are single points on those structures. optB88-vdW is close kin to rev-vdW-DF2, so their agreement shows little, and RPBE has no dispersion, so it binds large fragments too weakly. A star marks what is adsorbed. Each fragment is alone in its cell on a clean face, where a film that grows is crowded and rough. Energies are electronic, with no zero-point energy unless they say so. The slab is Ta36Si80, with its lowest 60 atoms held, in a cell of 2.04 nm² by 27.5 Å, with a dipole correction. Its k-mesh is 2×2 shifted for structures and 2×2 shifted for energies, which are extrapolated from a Gaussian smearing of 0.2 eV. Each energy had a search for lower electronic states. rev-vdW-DF2's also tested for a magnet, and the other methods have spin only where it found one. Free molecules and solids were relaxed in rev-vdW-DF2 too, in cells and meshes of their own, and each method has one cutoff for them and the slab. Atoms count as bonded within 1.22 times the sum of their covalent radii plus 0.1 Å, and hollows of different stacking aren't told apart. Wavenumbers are with the slab held still, so by the reduced mass the stretch of a bond to one of its atoms is too low, by up to about half where that atom is much the lighter.", "search": "The learned potential PET-MAD relaxed 112 starts, which were made by docking it at random sites. It then tried 96 changes to the lowest. Another learned potential relaxed 144 more starts. DFT relaxed 4 of the proposed structures.", "known_errors": ["Against 9 binding energies of H, O and small molecules on Ru, Rh and Ir, derived from measurements, the mean absolute error was 0.33 eV (29% of the mean size) in rev-vdW-DF2, 0.49 (43%) in r²SCAN+rVV10, 0.33 (29%) in optB88-vdW and 0.29 (25%) in RPBE. In rev-vdW-DF2, all of them were too strong. RPBE's error is mostly that of NH₃ and two alkanes, which it binds too weakly or not at all. In rev-vdW-DF2, 7 differences between them of over 0.2 eV (0.61 on average) were 25% off, and 100% had the right sign. So rev-vdW-DF2 missed our pass mark (0.2 eV and 25%, with differences under 50% off and 85% right in sign). Trends between faces are barely tested. No measured case had a halogen, a precursor or a large ligand, or was on Mo or a compound.", "In all 26 whole reactions that were checked against tabulated enthalpies (of metal halides, carbonyls and RuO₄), all four methods put the way from the gaseous precursor to the film too far uphill, by a mean 1.6 to 1.9 eV a molecule (47% to 57% of the mean size). Their spread doesn't show this error, and how it's shared among the steps is unknown.", "A random 75 early fragments were searched again, about three times as hard and from another seed. In rev-vdW-DF2 that found a state over 0.1 eV lower (3% of a mean formation energy) in 6 of them, by at most 0.8 eV. The larger ones among them had had about 50 to 65 starts on PET-MAD, where later ones have 112."], "first_starts_that_became_something_else_on_PET-MAD": {"Ta(CH3NCH2)(N(CH3)2)3* + N(CH3)2*": 25, "Ta(N(CH3)2)4* + CH3NCH2*": 10, "Ta(N(CH3)2)3* + N(CH3)2* + CH3NCH2*": 1, "Ta(CH3N(CH3)CH2NCH3)(N(CH3)2)3*": 1, "others": 1}, "formation_energy_eV": {"reaction": "Ta(solid) + 10 CH4(g) + 5 NH3(g) → Ta(CH3NCH2)(N(CH3)2)4* + 13 H2(g)", "rev-vdW-DF2": 7.4, "r²SCAN+rVV10": 8.31, "optB88-vdW": 6.87, "RPBE": 12.83, "range": "5.96 eV, 67% of their mean size (1.44 eV without RPBE)", "signs": "agree"}, "in_rev-vdW-DF2": {"bonded": "Ta to 1 Si; C to 1 Si; N to 1 Ta; N to 1 Si", "bonds_to_the_slab_Å": {"Ta1–Si(s)": [3.28], "C2–Si(s)": [1.93], "N5–Ta(s)": [2.39], "N14–Si(s)": [1.91]}, "own_bonds_Å": {"Ta1–C2": 2.59, "Ta1–N5": 2.1, "C2–N5": 1.48, "N5–C6": 1.47, "Ta1–N14": 2.45, "C10–N14": 1.49, "N14–C15": 1.48, "Ta1–N23": 2.0, "C19–N23": 1.46, "N23–C24": 1.46, "Ta1–N32": 1.99, "C28–N32": 1.45, "N32–C33": 1.46, "Ta1–N41": 2.04, "C37–N41": 1.46, "N41–C42": 1.46}, "bader_charge_e": -0.83, "bader_charges_e": {"Ta1": 2.39, "C2": -0.37, "N5": -1.17, "C6": 0.3, "C10": 0.3, "N14": -1.36, "C15": 0.29, "C19": 0.34, "N23": -1.1, "C24": 0.32, "C28": 0.34, "N32": -1.13, "C33": 0.3, "C37": 0.34, "N41": -1.08, "C42": 0.33}, "work_function_eV": {"clean": 4.95, "with_it": 3.43}, "d_band_centre_of_the_bonded_atoms_when_clean_eV": 0.62, "largest_move_of_a_slab_atom_Å": 0.33, "poses_and_their_eV_above_it_on_the_structures_mesh": [["Ta to 1 Si; C to 1 Si; N to 1 Ta; N to 1 Si", 0.0], ["C to 1 Si; N to 1 Si", 0.03], ["C to 1 Si and 1 Ta; H to 1 Ta; N to 1 Si", 0.04], ["Ta to 1 Si; C to 1 Si and 1 Ta; H to 1 Ta; N to 1 Si (×2)", 0.08]], "structure_Å": "Ta1 0.00 0.00 3.04; C2 -2.20 -0.24 1.70; H3 -2.88 -0.20 2.57; H4 -1.60 -1.19 1.72; N5 -1.27 0.90 1.63; C6 -1.96 2.14 2.05; H7 -2.56 1.96 2.95; H8 -1.23 2.94 2.23; H9 -2.64 2.48 1.25; C10 3.03 -1.26 2.37; H11 3.70 -1.98 1.87; H12 3.14 -1.38 3.46; H13 3.36 -0.25 2.09; N14 1.62 -1.50 1.98; C15 1.37 -2.93 2.27; H16 2.04 -3.57 1.67; H17 1.57 -3.14 3.33; H18 0.33 -3.21 2.05; C19 -1.59 -2.67 3.88; H20 -2.23 -2.69 4.78; H21 -2.23 -2.51 3.01; H22 -1.15 -3.68 3.78; N23 -0.53 -1.68 3.99; C24 0.26 -1.92 5.19; H25 -0.32 -1.68 6.11; H26 1.18 -1.31 5.21; H27 0.57 -2.97 5.25; C28 2.19 1.17 4.90; H29 1.55 0.72 5.67; H30 3.18 0.66 4.92; H31 2.36 2.23 5.16; N32 1.59 1.06 3.58; C33 2.27 1.92 2.62; H34 2.11 2.99 2.85; H35 1.91 1.74 1.60; H36 3.36 1.75 2.63; C37 -2.03 0.47 5.38; H38 -1.79 0.54 6.46; H39 -2.95 1.08 5.23; H40 -2.28 -0.56 5.14; N41 -0.94 0.97 4.56; C42 -0.68 2.36 4.95; H43 -0.38 2.42 6.01; H44 0.10 2.81 4.33; H45 -1.60 2.97 4.84; Si(s) 1.23 -1.01 0.17; Si(s) -3.05 -0.51 -0.02; Ta(s) -0.55 0.81 -0.65"}, "run_times": ["a search for a fragment's poses with the learned potential PET-MAD (161 atoms): 1,867 s on 16 vCPUs (Intel Xeon).", "relaxations with a learned potential, and not DFT (161 atoms): 38 s on one shared H100.", "rev-vdW-DF2 relaxation of a slab, 5 runs (116 to 161 atoms): 125 to 5,223 s each on 16 vCPUs (AMD EPYC, Intel Xeon).", "rev-vdW-DF2 single point on a slab, with a search for lower electronic states, 4 runs (116 to 161 atoms): 71 to 527 s each on 16 vCPUs (AMD EPYC).", "r²SCAN+rVV10 single point on a slab, with a search for lower electronic states, 2 runs (116 to 161 atoms): 243 to 283 s each on 16 vCPUs (AMD EPYC).", "optB88-vdW single point on a slab, with a search for lower electronic states, 2 runs (116 to 161 atoms): 76 to 88 s each on 16 vCPUs (AMD EPYC, Intel Xeon).", "RPBE single point on a slab, with a search for lower electronic states, 2 runs (116 to 161 atoms): 64 to 73 s each on 16 vCPUs (AMD EPYC).", "rev-vdW-DF2 force constants of an adsorbate by finite differences in the DFT code, 8 runs (161 atoms): 1,257 to 5,406 s each on 16 vCPUs (AMD EPYC, Intel Xeon)."]}